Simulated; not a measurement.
{"formula": "C10H10N2O8S2Zn", "space_group": "P-1", "property": "Bader charges", "method": {"name": "r²SCAN+rVV10, with Bader's analysis of the density", "program": "our DFT code", "known_error": "In our tests on over 100 crystals, our DFT code's and VASP's mean charges of an element differed by 0.01 e in the median, and by about 0.3 e at most, in perchlorates, where our DFT code's match a calculation with all the electrons."}, "notes": ["Sites are numbered by element in the order of the structure's list, and are given only where an element's atoms differ by 0.05 e or more.", "A Bader charge is not an oxidation state: in a salt it's usually smaller, and in an alloy it also counts how the atoms share the space.", "Our own script averages the atoms' charges, and gives any maximum of the density on a bond between two like atoms of a non-metal or metalloid to those atoms.", "The remaining notes are on the crystal's structure and ground state.", "The gap in r²SCAN+rVV10 is typically 20 to 30% too narrow, by our tests."], "values": {"mean_charges_e": {"N": -1.37, "H": 0.23, "Zn": 1.42, "C": 0.22, "O": -1.41, "S": 4.05}, "charges_of_unlike_sites_e": {"H1": 0.56, "H2": 0.11, "H3": 0.1, "H4": 0.16, "H5": 0.16, "H6": 0.16, "H7": 0.15, "H8": 0.14, "H9": 0.56, "H10": 0.17, "C1": 0.05, "C2": 0.52, "C3": 0.48, "C4": 0.03, "C5": 0.05, "C6": 0.03, "C7": 0.03, "C8": 0.52, "C9": 0.04, "C10": 0.49}, "mean_basin_volumes_Å3": {"N": 12.8, "H": 4.6, "Zn": 10.7, "C": 10.2, "O": 16.4, "S": 3.6}}, "structure": {"cell": {"a": 8.343, "b": 8.726, "c": 10.064, "alpha": 77.25, "beta": 67.26, "gamma": 87.24}, "sites": [["N", "2i", 0.0019, 0.2057, 0.1809], ["N", "2i", 0.2693, 0.4369, 0.2064], ["H", "2i", 0.0471, 0.6809, 0.8219], ["H", "2i", 0.0505, 0.1336, 0.5789], ["H", "2i", 0.1214, 0.6859, 0.4274], ["H", "2i", 0.1445, 0.8595, 0.5952], ["H", "2i", 0.1411, 0.2606, 0.9561], ["H", "2i", 0.2124, 0.4116, 0.4291], ["H", "2i", 0.2531, 0.752, 0.958], ["H", "2i", 0.2554, 0.9913, 0.9515], ["H", "2i", 0.3157, 0.3227, 0.208], ["H", "2i", 0.3366, 0.4753, 0.9801], ["Zn", "2i", 0.4831, 0.2405, 0.5397], ["C", "2i", -0.003, 0.0504, 0.6836], ["C", "2i", 0.0523, 0.899, 0.6897], ["C", "2i", 0.1088, 0.1678, 0.0547], ["C", "2i", 0.1155, 0.9052, 0.188], ["C", "2i", 0.1606, 0.6438, 0.3267], ["C", "2i", 0.1687, 0.018, 0.0551], ["C", "2i", 0.1722, 0.7424, 0.1931], ["C", "2i", 0.211, 0.4912, 0.3305], ["C", "2i", 0.2377, 0.6819, 0.0656], ["C", "2i", 0.2852, 0.5278, 0.0757], ["O", "2i", 0.1211, 0.5033, 0.8223], ["O", "2i", 0.2757, 0.3359, 0.6584], ["O", "2i", 0.3105, 0.6195, 0.5719], ["O", "2i", 0.3559, 0.9059, 0.7371], ["O", "2i", 0.3654, 0.1608, 0.4335], ["O", "2i", 0.3973, 0.1502, 0.1879], ["O", "2i", 0.3959, 0.9099, 0.3612], ["O", "2i", 0.4356, 0.4868, 0.7467], ["S", "2i", 0.2885, 0.4873, 0.703], ["S", "2i", 0.456, 0.0806, 0.3072]], "relaxed_in": "r²SCAN+rVV10", "starting_structure": "a measured one from the Crystallography Open Database"}, "ground_state": {"method": "r²SCAN+rVV10", "program": "our DFT code", "energy_above_hull_meV_per_atom": 193, "magnetic_order": "none"}, "notes_on_the_results": {"notes": ["The basins leave out 2% of the cell, where the density is under 0.001 electrons per bohr³."]}, "run_times": {"this_property": ["Our DFT code, r²SCAN+rVV10 single point with Bader charges (66 atoms, 72 k-points): 71 s on 16 vCPUs (AMD EPYC)."]}}